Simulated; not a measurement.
{"formula": "CaYCuS3", "space_group": "Pnma", "property": "Bader charges", "method": {"name": "r²SCAN, with Bader's analysis of the density", "program": "our DFT code", "known_error": "In our tests on over 100 crystals, our DFT code's and VASP's mean charges of an element differed by 0.01 e in the median, and by about 0.3 e at most, in perchlorates, where our DFT code's match a calculation with all the electrons."}, "notes": ["Sites are numbered by element in the order of the structure's list, and are given only where an element's atoms differ by 0.05 e or more.", "A Bader charge is not an oxidation state: in a salt it's usually smaller, and in an alloy it also counts how the atoms share the space.", "Our own script averages the atoms' charges, and gives any maximum of the density on a bond between two like atoms of a non-metal or metalloid to those atoms.", "The remaining notes are on the crystal's structure and ground state.", "r²SCAN puts Cu's and Ag's filled d levels too high, so such a compound's gap is typically 0.6 to 1.1 eV too narrow, and can close."], "values": {"mean_charges_e": {"Ca": 1.55, "Y": 1.99, "Cu": 0.38, "S": -1.31}, "charges_of_unlike_sites_e": {"S1": -1.29, "S2": -1.29, "S3": -1.35}, "mean_basin_volumes_Å3": {"Ca": 13.7, "Y": 14.0, "Cu": 13.1, "S": 27.7}}, "structure": {"cell": {"a": 10.252, "b": 3.847, "c": 12.556}, "sites": [["Ca", "4c", 0.2144, 0.25, 0.0006], ["Y", "4c", 0.4795, 0.25, 0.2376], ["Cu", "4c", 0.2698, 0.25, 0.7266], ["S", "4c", 0.1035, 0.25, 0.6033], ["S", "4c", 0.236, 0.25, 0.3345], ["S", "4c", 0.4507, 0.25, 0.6159]], "relaxed_in": "r²SCAN", "starting_structure": "a calculated one from the Open Quantum Materials Database"}, "ground_state": {"method": "r²SCAN", "program": "our DFT code", "energy_above_hull_meV_per_atom": 0, "magnetic_order": "none"}, "run_times": {"this_property": ["Our DFT code, r²SCAN single point with Bader charges (24 atoms, 84 k-points): 15 s on 16 vCPUs (AMD EPYC)."]}}